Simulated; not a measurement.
{"formula": "ScAl3", "space_group": "Pm-3m", "property": "dilute substitutional solute", "of": {"solute": "Nb"}, "method": {"name": "r²SCAN supercell, relaxed in a fixed cell and corrected for its strain", "program": "dft", "known_error": "In pure non-magnetic metals, plain r²SCAN missed 22 measured heats of solution by 0.13 eV on average and up to 0.5, 32 changes of volume by 0.6 Å³ and up to 3.8, with transition metals' the worst, and 18 bindings with a vacancy by 0.07 eV and up to 0.2, and all three heats at saturation were 0.3 to 0.7 eV too high; no compound was checked."}, "notes": ["One atom of Nb took the place of one of Sc or Al in a supercell of 48 atoms that repeats every 10.0 Å, and the atoms were relaxed in the fixed cell. Each of two unlike sites was calculated.", "No site between the atoms was calculated. Each relaxation kept its starting symmetry, so a lower form with less would have been missed. Zero-point motion and the entropy of vibrations are left out."], "caution": "The crystal's structure or ground state is in some doubt; see the notes after the results.", "structure": {"cell": {"a": 4.086}, "sites": [["Sc", "1a", 0, 0, 0], ["Al", "3c", 0, 0.5, 0.5]], "relaxed_in": "r²SCAN", "starting_structure": "a calculated one from the Materials Project"}, "values": {"replaces": "Sc", "heat_of_solution_from_its_element_eV": -1.35, "chemical_potential_of_the_replaced_atom_for_that_heat_from_its_element_eV": -1.92, "heat_of_solution_at_saturation_eV": 0.57, "change_of_volume_Å3_per_solute_atom": -6.9, "strongest_binding_with_a_neighbouring_vacancy_that_is_not_rare_at_that_chemical_potential_eV": 0.09, "that_vacancy_is_of": "Sc"}, "ground_state": {"method": "r²SCAN", "program": "dft", "energy_above_hull_meV_per_atom": 0, "magnetic_order": "none"}, "notes_on_the_results": {"notes": ["Its heat of solution on Sc is −1.35 eV, counted from bcc Nb (space group Im-3m), so dissolving it gives off heat. That is for the growth of the host that favours the solute most, with a chemical potential, counted from the element at 0 K, of −1.92 eV for Sc, in equilibrium with elemental Al. It would be 0.66 eV on Al, in the growth that favours each. So those differences aren't site preferences. In a growth in which the host is poorest in Sc, the Nb prefers the site of Sc to that of Al by 2.34 eV. In a growth in which the host is poorest in Al, the Nb prefers the site of Sc to that of Al by 1.01 eV. At saturation the heat on Sc is 0.57 eV, with chemical potentials, counted from the elements at 0 K, of −0.92 eV for Nb and −0.93 eV for Sc, in equilibrium with solid NbAl₃ from the Materials Project. The higher that is, the less dissolves.", "Relaxing moves the nearest atoms: 12 Al by 0.02 Å inwards on average. By the cell's stress and the host's bulk modulus, each atom of Nb would shrink the crystal by 6.9 Å³, or 40% of a mean atom's volume. For the fixed cell's strain, 0.01 eV has been taken off its energy there. The Nb has next to no moment.", "Its binding energy with a vacancy of Sc at 4.09 Å is 0.09 eV, so they attract. There the Nb, which is on Sc, hardly moves towards the empty site or away. With other neighbours it is 0.19 eV for Al at 2.89 Å. Each is counted from the solute and the vacancy in cells of their own, with every cell corrected for its strain. A lone vacancy takes 0.53 eV on Sc and 1.52 eV on Al, in the growth for which the heat of solution is given. A kind that takes over 0.3 eV more than the cheapest is rare, and its binding doesn't count.", "The remaining notes are on the crystal's structure and ground state.", "Learned potentials relaxed some other structures of this formula and put them higher, and DFT didn't calculate them, so one may still be lower."]}, "run_times": {"this_property": ["Choice of a supercell: 2 s on 16 vCPUs (Intel Xeon).", "r²SCAN single point, 3 runs (4 atoms, 2,304 k-points): 13 to 18 s each on 4 vCPUs (AMD EPYC), summing to 48 s.", "r²SCAN single point, 14 runs: from 25 s (48 atoms, 3×3×3 k-mesh, spin-polarised) to 2.3 min (47 atoms, 192 k-points) on 16 vCPUs (AMD EPYC), summing to 14 min.", "r²SCAN relaxation in a fixed cell, 12 runs (3×3×3 k-mesh): from 14 s (48 atoms, 3 steps) to 41 s (48 atoms, 4 steps) on 16 vCPUs (AMD EPYC), summing to 5.1 min.", "Together these used 5.2 vCPU-hours.", "Its runs, timed or not, include those on the perfect crystal, but not any shared ones behind its elements' energies and its competing phases."]}}